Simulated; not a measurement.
{"formula": "BaTiF6", "space_group": "R-3m", "property": "point defect", "of": {"defect": "Nb on Ti's site"}, "method": {"name": "r²SCAN supercell at one k-point, searched from several starting structures in PBEsol, corrected for its size, and set against HSE06's band edges", "program": "VASP 6.6.1, with our DFT code for the band edges and the permittivity, and pydefect 0.10.1 for the correction", "known_error": "Twenty donors' levels were 0.15 eV from measured ones on average, but the seven deeper than 0.1 eV were 0.4 off and the worst 1.4; formation energies were 0.5 eV off for Schottky and Frenkel pairs, nearly all in halides, and a like calculation of neutral oxygen vacancies was 0.8 eV off."}, "notes": ["Charges from +1 to −1 were calculated, in a supercell of 64 atoms whose images lie 9.8 Å apart. There, at one mean-value k-point, away from Γ, VASP relaxed ten defect structures with PBEsol, and then, with r²SCAN, the best at each charge that the defect held. A relaxation stops, often at its first step in the second functional, once it is predicted to gain under 4 meV more in the first or 8 meV in the second, and that gain is counted. One that runs out of steps may have up to 50 meV left. The size correction (after Kumagai and Oba) uses a static permittivity of 9.7 to 12.2 by axis.", "Only the nearest neighbours are listed, so longer bonds may be left out.", "The remaining notes are on the crystal's structure and ground state.", "The gap of a halide in r²SCAN is typically 25 to 35% too narrow, by our tests."], "caution": "Some of these results are doubtful; see the notes after them.", "structure": {"cell": {"a": 7.408, "c": 7.224}, "sites": [["Ba", "3a", 0, 0, 0], ["Ti", "3b", 0, 0, 0.5], ["F", "18h", 0.1163, 0.8837, 0.6562]], "relaxed_in": "r²SCAN", "starting_structure": "a calculated one from the Materials Project"}, "values": {"stable_charges": null, "transition_levels": null}, "ground_state": {"method": "r²SCAN", "program": "our DFT code", "energy_above_hull_meV_per_atom": 0, "magnetic_order": "none"}, "notes_on_the_results": {"notes": ["The band edges are HSE06's, by our DFT code, 6.7 eV apart. Aligned by the mean electrostatic potential, HSE06's valence-band top lies 1.05 eV below r²SCAN's, and its conduction-band bottom 0.65 eV above r²SCAN's, whose gap is 5.01 eV with the supercell's settings. Unless it is said below, a deep level stays put while those edges move, so its depth changes by that edge's shift.", "The defect's levels aren't settled, since at a charge of 0 and −1 a run didn't finish or didn't settle.", "The study goes on without counting those runs of the defect, so none of the numbers below is settled. As the Fermi level rises through the gap, the defect's charge goes from +1 to 0. (+1/0) lies 5.25 eV above the valence-band top and 1.47 eV below the conduction-band bottom. A missing state could only deepen the donor level.", "At a charge of +1, it has 6 F at 1.92 Å, where Ti had 6 F at 1.87 Å. At a charge of 0, with one unpaired electron and 91% of the atoms' spin on one Nb, it has 6 F at 1.98 to 2.02 Å, where Ti had 6 F at 1.87 Å.", "Formation energy, not settled: −1.01 eV with the Fermi level in mid-gap (−4.36 eV at the valence-band top and 0.88 eV at the conduction-band bottom), under the conditions of growth that favour the defect most, with chemical potentials, counted from the elements at 0 K, of −0.17 eV for Nb and −2.33 eV for Ti, in equilibrium with solid Nb₂F₅ from the Materials Project, solid Ba₃NbF₁₀ (structure by analogy) and solid BaNbF₇ (structure by analogy). Where the energy is below zero, the defect would form until it had moved the Fermi level.", "At a charge of 0 the defect can capture a hole from the valence-band top, which frees 5.25 eV. Its luminescence isn't settled, since its levels aren't, so these numbers are only for information. The atoms then move, by 2.5 amu^½ Å in mass-weighted distance, and give 1.35 eV to phonons, so the emission peaks at 3.89 eV. Of that relaxation, 0.62 eV is the correction for the cell's size, mostly for the ions' polarisation beyond it. The motion and its forces are only those within the cell. By the forces that set off that motion, the phonons' mean energy is 64 meV, and so the Huang–Rhys factor is 21. That makes the band 0.69 eV wide at half its height in the cold, and 0.75 eV at 300 K. The two states' parabolas cross 2.8 eV up, which is the classical barrier to capture without light. Any error in HSE06's gap passes into these energies.", "At a charge of 0 and −1 at least one starting structure didn't settle, or rearranged the whole cell, and is left out. Where Nb has a partly filled d or f shell, its levels are less sure, since r²SCAN misplaces such a shell. At a charge of −1 the extra electrons spread widely from each of the search's usual starting structures that settled in PBEsol, whose conduction band lies too low. So three distorted starting structures were relaxed again at a k-point where that band lies 0.07 eV higher. None gave a settled structure with those electrons localised in the gap. A DX centre isn't ruled out."]}, "run_times": {"this_property": ["Our DFT code, r²SCAN single point (8 atoms, 100 k-points): 6 s on 4 vCPUs (AMD EPYC).", "Our DFT code, HSE06 single point with band energies (8 atoms, 54 k-points, bands at 1 k-point): 15 s on 16 vCPUs (AMD EPYC).", "Our DFT code, r²SCAN single point with band energies (8 atoms, 160 k-points, bands at 4 k-points): 6 s on 4 vCPUs (AMD EPYC).", "Our DFT code, r²SCAN DFPT Γ-point phonons, permittivity and Born charges with their ground state (8 atoms, 100 k-points, further k-points of its own for the field's response): 16 s on 16 vCPUs (AMD EPYC).", "pydefect, finite-size charge corrections, 10 runs: 2 to 3 s each on 4 vCPUs (AMD EPYC), summing to 21 s.", "Its runs, timed or not, include those on the perfect crystal, and any on an element, but not those behind its hull of competing phases."]}}